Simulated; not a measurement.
{"formula": "NaMnPuCl6", "space_group": "P-31c", "property": "orbital make-up of the electronic states", "method": {"name": "r²SCAN+U (U = 1.7 eV on Mn and 1 eV on Pu), with Löwdin's projections of the states", "program": "dft", "known_error": "We haven't tested it with a U on an f shell, and without a U another choice of orbitals often changes a share by 10 to 60% of itself, and typically moves a centre by 0.1 eV, or by 0.3 for an early metal's d and 0.7 for a metal's p."}, "notes": ["The DFT code projects the states on free atoms' orbitals, made orthogonal by Löwdin's method, and our own script averages over energy, so counts and shares are approximate.", "A shell's centre is the mean energy of the middle 80% of its filled states, over all its element's atoms, and its marks are the means around their 10% and 90% points. Its count includes its share of the bonds, so a formally empty shell has one too.", "Energies are from the valence-band top, and states are counted down to −12 eV, or −17 for Pu 6d and Cl 3p. A shell may have gaps between its marks, so its centre is a mean and needn't be a level. Weight in a distant band can pull a mark far out, and the centre too.", "The U lowers the filled states of the shell that it acts on and raises the empty ones, so these figures depend on its size.", "In reality the 5f states of Pu are much changed by spin–orbit coupling and by correlation, which are left out, so their figures are only a rough guide.", "The shares of the highest filled and the lowest empty state are means over any states that are degenerate with them. Those within 0.3 eV can differ, since a flatter band nearby can outweigh that state.", "The rest of the states lies in shells that aren't named, such as most elements' outer s, or in no orbital, as between the atoms. Most metals' empty p shells aren't projected on, so their neighbours' counts and shares take in part of that weight.", "The d shell of Pu is wide enough to take in part of the neighbours' states, so its weight in the filled states can be too high.", "The remaining notes are on the crystal's structure and ground state.", "In our tests on five chlorides and bromides, the gap in r²SCAN with a U was up to 1.5 eV too narrow.", "With spin–orbit coupling a gap in r²SCAN+U is usually too narrow, so it needn't be nearer the real one than the gap without.", "r²SCAN+U can choose the wrong magnetic order, or give one to a crystal that really has none."], "caution": "The crystal's structure or ground state is in some doubt; see the notes after the results.", "values": {"filled_shells": {"Mn 3d": {"electrons_per_atom": 5.2, "centre_eV": -3.37, "lower_mark_eV": -4.5, "upper_mark_eV": -1.2}, "Pu 6d": {"electrons_per_atom": 1.8, "centre_eV": null, "lower_mark_eV": null, "upper_mark_eV": -2.4}, "Pu 5f": {"electrons_per_atom": 5.2, "centre_eV": -0.55, "lower_mark_eV": -2.2, "upper_mark_eV": 0.0}, "Cl 3p": {"electrons_per_atom": 5.5, "centre_eV": -2.81, "lower_mark_eV": -4.1, "upper_mark_eV": -1.7}}, "shares_within_0.3_eV_of_the_valence_band_top_percent": {"Pu 5f": 92, "Cl 3p": 7, "the rest": 1}, "shares_within_0.3_eV_of_the_conduction_band_bottom_percent": {"Pu 5f": 92, "Cl 3p": 6, "Mn 3d": 1, "the rest": 1}, "shares_of_the_highest_filled_state_percent": {"Pu 5f": 98, "Cl 3p": 2, "the rest": 1}, "shares_of_the_lowest_empty_state_percent": {"Pu 5f": 93, "Cl 3p": 4, "Mn 3d": 1, "the rest": 1}}, "structure": {"cell": {"a": 6.775, "c": 12.199}, "sites": [["Na", "2b", 0, 0, 0], ["Mn", "2c", "1/3", "2/3", 0.25], ["Pu", "2d", "2/3", "1/3", 0.25], ["Cl", "12i", 0.021, 0.36, 0.1304]], "relaxed_in": "r²SCAN+U (U = 1.7 eV on Mn and 1 eV on Pu)", "starting_structure": "a calculated one from the Alexandria database"}, "ground_state": {"method": "r²SCAN+U", "program": "dft", "energy_above_hull_meV_per_atom": 21, "magnetic_order": "antiferromagnetic"}, "notes_on_the_results": {"notes": ["Part of Pu 6d lies far down, among the s bands, which pull its lower mark down to −15.0 eV, and can pull its centre too, which comes out at −6.13 eV, so neither is given as a value.", "The remaining notes are on the crystal's structure and ground state.", "The ground state's moments on plutonium are the spins alone, without the orbital moments that spin–orbit coupling brings. The real moments on plutonium, and their order, may be quite different, or they may vanish.", "An order of the f orbitals strains the crystal by up to 0.4%, which is averaged out in the structure that is given.", "The electrons with a U may settle in several states, and this is the lowest that a search found in this cell."]}, "run_times": {"this_property": ["r²SCAN+U single point with density of states (18 atoms, 75 k-points, 500-point k-mesh for the density of states, spin-polarised): 8.2 min on 16 vCPUs (Intel Xeon)."]}}